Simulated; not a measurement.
{"formula": "Ni3SiP", "space_group": "Pmc2_1", "property": "optical response and colour of a metal", "method": {"name": "r²SCAN", "program": "dft", "known_error": "In our tests on 21 metals, its reflectance near 633 nm missed the measured one by 4 percentage points in the median, but by 19 to 28 in copper, TiN and AuAl₂, and in an earlier test by 38 in VN."}, "notes": ["The spectrum is that of independent particles, without local fields or spin–orbit coupling. The free electrons' damping isn't calculated, but taken as 0.1 eV. The transitions between bands are smeared by 0.1 eV, and their lifetimes, which would smooth peaks and dips, are left out.", "A reflectance is a flat surface's at normal incidence, and the colour is that of its mirror reflection in daylight. They and ε are means over polarisations. The film is free-standing and has that mean ε, and the sunlight is AM1.5G. The sphere is far smaller than the wavelength, and a value for a range is a mean over photon energy.", "The lowest plasmon is taken as the first energy at which ε₁ rises through zero with an ε₂ under 2, or under 5 if that zero is sharp. The strongest peak of energy loss can lie far higher. Over 8 eV ε₁ often grazes zero, so the plasmon can be many eV wide, and another zero could have counted. Its energy hasn't been tested against measurement."], "structure": {"cell": {"a": 3.673, "b": 6.583, "c": 5.187}, "sites": [["Ni", "2a", 0, 0.0728, 0], ["Ni", "2a", 0, 0.3077, 0.391], ["Ni", "2b", 0.5, 0.2021, 0.6994], ["Si", "2b", 0.5, 0.1399, 0.2584], ["P", "2a", 0, 0.3719, 0.7981]], "relaxed_in": "r²SCAN", "starting_structure": "a calculated one from the Alexandria database"}, "values": {"unscreened_plasma_energy_of_free_electrons_eV": 4.2, "least_unscreened_plasma_energy_over_polarisations_eV": 2.92, "polarisation_of_plasmon_and_onset": "along a", "lowest_plasmon_eV": 20.36, "interband_onset_eV": null, "reflectance_percent": {"450 nm": 51, "550 nm": 56, "633 nm": 57, "650 nm": 57}, "permittivity_at_633_nm": {"ε1": -0.81, "ε2": 24}, "interband_ε2": {"0.5 eV": 61, "0.75 eV": 35, "1 eV": 38, "1.25 eV": 26, "1.5 eV": 21, "2 eV": 23, "3 eV": 11, "5 eV": 9.4}, "plasmonic_quality_−ε1/ε2_at_633_nm": 0.03, "colour_CIELAB": {"L*": 80, "a*": -1, "b*": 5, "C*": 5}, "sunlight_absorbed_by_an_opaque_piece_percent": 41, "daylight_through_a_10_nm_film_percent": 23, "width_of_hyperbolic_range_eV": 0.0, "absorption_of_a_small_sphere_in_water_um2_per_um3": {"400 to 700 nm": 17, "700 to 1350 nm": 5.4}, "mean_interband_ε2_from_800_to_2500_nm": 33}, "ground_state": {"method": "r²SCAN", "program": "dft", "energy_above_hull_meV_per_atom": 90, "magnetic_order": "none"}, "notes_on_the_results": {"notes": ["The free electrons' plasma energy is 4.20 eV (5.1 along a, 2.9 along b and 4.3 along c). The plasmon is given for light polarised along a, where the crystal conducts best. That polarisation's ε₁ first rises through zero at 4.17 eV, but with an ε₂ of 6.3 that is too damped to count as a plasmon. The lowest zero that is sharp, or has little loss, is the plasmon at 20.36 eV.", "For light polarised along a, the ε₂ of the transitions between bands is already over 1 at 0.3 eV, the lowest energy that is looked at, so no onset is given. A clear window, in which it stays under 1 just above the plasmon, is looked for only where the plasmon lies under 5 eV.", "At 633 nm, by axis, ε is −3.4 + 16i along a, 3.3 + 30i along b and −2.3 + 24i along c. Depending on the polarisation, it reflects 55% along a, 58% along b and 59% along c, a contrast of 4 points.", "The absorption of a small sphere of it in water has no strong, clear peak between 0.5 and 5 eV, but rises to 46 μm² per μm³ by 5 eV. The sphere's plasmon needs ε₁ near −3.5 and a small ε₂.", "From 0.36 eV to 2.03 eV, ε₁ is negative for one polarisation and positive for another, and that is the widest of several such stretches. But to count as hyperbolic it has to be larger in size than ε₂ in both, and no such range is 0.05 eV wide. Within that stretch it comes nearest at 1.48 eV, where ε is −7.2 + 17i along a, 8.8 + 24i along b and −3.6 + 23i along c."]}, "run_times": {"this_property": ["r²SCAN single point with independent-particle optics (10 atoms, 480 k-points, 240-point k-mesh for the optics, 136 bands, k·p interpolation between the k-points): 2.7 min on 4 vCPUs (Intel Xeon)."]}}